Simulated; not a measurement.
{"step": "Si3H8* → SiH3SiH2SiH2* + H*", "covered_by": "Si*, 14 in the cell, or 13.4 a nm²", "face": "δ-Ni₂Si(100)", "about": "Part of a network of reactions for the thermal atomic layer deposition of Ni2Si on itself. The slab was cut from the crystal at rev-vdW-DF2's lattice (a = 5.016, b = 3.715, c = 7.040 Å), and is 6.9 Å thick, with its lowest 44% of atoms held and Ni outermost. In rev-vdW-DF2 it had the lowest surface energy, by only 1 to 3%, of 57 endings of 9 low-index faces that aren't polar, each in its smallest cell, at chemical potentials midway between those of the film's equilibria with its two neighbouring solids. In rev-vdW-DF2's tests of this slab with Cl, CO and an adatom, a finer k-mesh than the energies' moved an energy of adsorption by up to 0.007 eV (0.5%), a wider cell (where the site was the same) by 0.009 eV (0.7%), and more held layers by 0.07 eV (5.0%), where the percentages are of those energies' mean size. The film is taken to be this form of the crystal, though it may grow in another, or be amorphous.", "method": "Plane-wave PAW DFT in our DFT code. rev-vdW-DF2 made the structures and vibrations, from starts that learned potentials proposed, and r²SCAN+rVV10, optB88-vdW and RPBE are single points on those structures. optB88-vdW is close kin to rev-vdW-DF2, so their agreement shows little. RPBE has no dispersion, so it binds large fragments too weakly, to the slab and to each other. A star marks what is adsorbed. Energies are electronic, with no zero-point energy unless they say so. PET-MAD ran with D3 dispersion. The slab is Ni48Si24, with its lowest 32 atoms held, in a cell of 1.05 nm² by 27.5 Å, with a dipole correction. Its k-mesh is 2×2 shifted for structures and 3×3 for energies, which are extrapolated from a Gaussian smearing of 0.2 eV. Each energy had a search for lower electronic states. rev-vdW-DF2's also tested for a magnet, and the other methods have spin only where it found one. In a bond or a structure the slab's atoms are marked (s) and the layer's (l), and z is from the slab's highest atom under the layer alone. Atoms count as bonded within 1.22 times the sum of their covalent radii plus 0.1 Å, and hollows of different stacking aren't told apart. Wavenumbers are with the slab held still, so by the reduced mass the stretch of a bond to one of its atoms is too low, by up to about half where that atom is much the lighter. The layer is held still too, so the stretch of a heavy atom's bond to one of its light atoms can be several times too low. The layer serves as the surface. Its atoms stay near their places in the lowest arrangement found in which all touch the slab, and none of the slab's moves by over about 1.8 Å. Each energy is taken against that layer alone. Whatever the equation names is added to the whole layer. Whether such a layer would form, or last at a process's temperature, isn't tested here. Each reactant and product is at its lowest found, in a cell of its own with the whole layer. But Si3H8* was sought by landing the free molecule, so a lower form may lie behind a barrier. A path may pass through such a form, and the values still count from the given one.", "the_layer_alone_in_rev-vdW-DF2": {"copies_by_their_bonds": {"Si to 2 Ni": 4, "Si to 3 Ni and 2 Si": 4, "Si to 2 Ni and 1 Si": 2, "Si to 3 Ni and 1 Si": 2, "Si to 1 Ni": 2}, "contacts_of_bonding_length_between_copies": {"Si–Si": 18}}, "search": "The learned potential PET-MAD began 18 scans and 40 guesses with the bonds half made, and refined the lowest. DFT tried 3 of its lowest paths, and a lower one may exist. Moves between sites are taken to be faster than the step.", "known_errors": ["Against 15 barriers of small molecules on Ru, Rh, Ir and NiAl, derived from measurements (three are those of functionals that match molecular beams, one of them RPBE), the mean absolute error was 0.41 eV (46% of the mean size) in rev-vdW-DF2, 0.50 (55%) in r²SCAN+rVV10, 0.35 (39%) in optB88-vdW and 0.16 (18%) in RPBE. On average rev-vdW-DF2 put the 7 from the gas 0.56 eV (77%) too low, the 5 splittings on the surface 0.29 eV (31%) too low and the 3 recombinations 0.28 eV (22%) too high. In rev-vdW-DF2, 29 differences between them of over 0.2 eV (0.87 on average) were 58% off, and 86% had the right sign. So rev-vdW-DF2 missed our pass mark (0.2 eV and 25%, with differences under 50% off and 85% right in sign). RPBE met it. Trends between faces are barely tested. No measured case had a halogen, a precursor or a large ligand, or was on Mo or a silicide.", "That check is of clean faces. Among spectators only two values were checked, water's binding among O on Ru and CO's barrier to burning among O on Rh (with 0.44 of a layer, against the measured 0.5), and the mean absolute error was 0.18 eV (20% of the mean size) in rev-vdW-DF2, 0.33 (37%) in r²SCAN+rVV10, 0.18 (21%) in optB88-vdW and 0.27 (30%) in RPBE. These are too few for a pass.", "A lower arrangement may exist. A fragment that is no step's reactant has seldom had such a start.", "Of 161 random states and tops on covered faces, a search twice as long from another seed found one lower by over 0.1 eV for 29 (18%), by 1.12 eV at most, and only a higher one for 25. It found one for 1 of the 2 that had none.", "In 14 random cases with no spin in the narrower cells, VASP's r²SCAN+rVV10 gave the saddles' heights over their two ends within 0.008 eV of this program's on average (1.0% of their mean size), and 0.04 eV at worst."], "outcome": "The top is a saddle that was converged on DFT's forces, with a negative curvature along its mode. DFT relaxations from its two sides gave the structures before and after it. Those could stop at 0.05 eV/Å, so either may be a shelf and no true minimum.", "top_above_the_reactants_eV": {"covered": {"rev-vdW-DF2": 0.57, "r²SCAN+rVV10": 0.34, "optB88-vdW": 0.71, "RPBE": 0.64, "range": "0.37 eV, 65% of their mean size (0.37 eV without RPBE)"}, "clean": {"rev-vdW-DF2": 0.02, "r²SCAN+rVV10": 0.02, "optB88-vdW": 0.03, "RPBE": 0.03}}, "top_above_the_free_molecule_eV": {"covered": {"rev-vdW-DF2": -0.05, "r²SCAN+rVV10": -0.25, "optB88-vdW": -0.01, "RPBE": 0.98, "range": "1.23 eV, 381% of their mean size (0.24 eV without RPBE)", "signs": "differ, but only by RPBE's"}, "clean": {"rev-vdW-DF2": -3.47, "r²SCAN+rVV10": -3.92, "optB88-vdW": -3.18, "RPBE": -2.19}}, "top_above_the_products_eV": {"covered": {"rev-vdW-DF2": 1.91, "r²SCAN+rVV10": 2.23, "optB88-vdW": 1.93, "RPBE": 2.03, "range": "0.32 eV, 16% of their mean size (0.32 eV without RPBE)"}, "clean": {"rev-vdW-DF2": 0.7, "r²SCAN+rVV10": 0.76, "optB88-vdW": 0.52, "RPBE": 0.68}}, "reaction_energy_eV": {"covered": {"rev-vdW-DF2": -1.34, "r²SCAN+rVV10": -1.89, "optB88-vdW": -1.22, "RPBE": -1.39, "range": "0.67 eV, 46% of their mean size (0.67 eV without RPBE)", "signs": "agree"}, "clean": {"rev-vdW-DF2": -0.68, "r²SCAN+rVV10": -0.74, "optB88-vdW": -0.48, "RPBE": -0.65}}, "rise_of_the_top_from_the_clean_face_eV": {"rev-vdW-DF2": 3.43, "r²SCAN+rVV10": 3.67, "optB88-vdW": 3.17, "RPBE": 3.17, "range": "0.50 eV, 15% of their mean size (0.50 eV without RPBE)", "signs": "agree"}, "rates": {"about": "By transition-state theory, at kT/h over the highest in free energy of the top and the two sides, with no tunnelling, diffusion or count of equivalent paths. Where two fragments meet, a constant is per site, and is to be multiplied by both coverages. The adsorbate's atoms vibrate harmonically on a rigid slab, with imaginary modes and those under 50 cm⁻¹ raised to that, which understates the entropy of what is loosely bound. They leave out the layer's own vibrations and the entropy of its arrangements.", "°C": [200, 300, 400], "forward": {"rev-vdW-DF2_zero_point_change_to_the_top_eV": -0.05, "rev-vdW-DF2_prefactor_over_the_top_at_300_°C_per_s": "5.6e+11", "log10_rate_constant_per_s": {"rev-vdW-DF2": [6.1, 7.1, 7.8], "r²SCAN+rVV10": [8.7, 9.2, 9.6], "optB88-vdW": [4.7, 5.9, 6.8], "RPBE": [5.4, 6.5, 7.3], "range": [4.0, 3.3, 2.8], "range_without_RPBE": [4.0, 3.3, 2.8]}}, "backward": {"rev-vdW-DF2_zero_point_change_to_the_top_eV": -0.04, "rev-vdW-DF2_prefactor_over_the_top_at_300_°C_per_s": "4.9e+12", "log10_rate_constant_per_s": {"rev-vdW-DF2": [-7.2, -3.7, -1.3], "r²SCAN+rVV10": [-10.6, -6.5, -3.6], "optB88-vdW": [-7.5, -3.9, -1.4], "RPBE": [-8.5, -4.8, -2.2], "range": [3.4, 2.8, 2.3], "range_without_RPBE": [3.4, 2.8, 2.3]}}, "from_the_gas": {"about": "Of an ideal gas that is trapped at every collision, and then either leaves or takes this step, on 15 sites a nm².", "collisions_per_site_and_s_at_10_Pa": [8400.0, 7600.0, 7000.0], "log10_chance_per_collision": {"rev-vdW-DF2": [-4.3, -4.3, -4.2], "r²SCAN+rVV10": [-2.1, -2.4, -2.7], "optB88-vdW": [-4.7, -4.6, -4.5], "RPBE": [-15.2, -13.3, -11.9], "range": [13.1, 10.9, 9.2], "range_without_RPBE": [2.6, 2.2, 1.8]}}}, "in_rev-vdW-DF2": {"apart": {"Si3H8*": "no bond to the slab", "H*": "H to 1 Si", "SiH3SiH2SiH2*": "Si to 1 Si"}, "along_the_path": {"before": {"eV_against_the_top_on_the_structures_mesh": -0.56, "parting_Si8–H11_Å": 1.49, "bonded": "no bond to the slab"}, "top": {"eV_against_the_top_on_the_structures_mesh": 0.0, "parting_Si8–H11_Å": 1.73, "bonded": "Si to 1 Si; H to 1 Si"}, "after": {"eV_against_the_top_on_the_structures_mesh": -0.74, "parting_Si8–H11_Å": 2.99, "bonded": "Si to 1 Si; H to 1 Si"}}, "at_the_top": {"bonds_to_the_slab_Å": {"Si8–Si(l)": [2.55], "H11–Si(l)": [1.65]}, "own_bonds_Å": {"Si1–H2": 1.49, "Si1–H3": 1.49, "Si1–H4": 1.5, "Si1–Si5": 2.36, "Si5–H6": 1.5, "Si5–H7": 1.5, "Si5–Si8": 2.38, "Si8–H9": 1.5, "Si8–H10": 1.5, "Si8–H11": 1.73}, "bader_charge_e": -0.26, "bader_charges_e": {"Si1": 2.0, "Si5": 1.32, "Si8": 1.6}, "work_function_eV": {"the_layer_alone": 4.92, "with_it": 4.34}, "wavenumbers_cm-1": "163i 44 48 69 74 98 115 165 274 338 354 419 430 481 495 604 632 670 720 830 857 862 896 916 923 1414 2105 2113 2117 2132 2144 2145 2162", "structure_Å": "Si1 0.00 0.00 4.93; H2 -1.03 0.00 3.84; H3 0.06 1.35 5.56; H4 -0.39 -1.00 5.97; Si5 2.11 -0.63 4.07; H6 2.79 -1.59 5.00; H7 1.91 -1.34 2.76; Si8 3.66 1.16 3.79; H9 2.99 2.46 4.12; H10 4.87 0.99 4.65; H11 4.46 2.03 2.54; Si(l) 4.53 0.81 1.42"}}, "notes": ["Si3H8* is bound differently on the clean face (Si to 1 Ni and 1 Si; Si to 2 Ni (×2); H to 1 Ni (×3)), so the two faces' values are of unlike states.", "Si3H8* is taken as it lands from the gas, with no full bond from its Si to the slab. A form with one may be much lower, and may be the one in which it lands on another face.", "In RPBE the reactant lies above the free molecule at this structure, so barriers and rates from that state mean little there."], "doubts": ["Some of these results are doubtful; see the notes after them."], "notes_on_the_results": {"doubts": ["On PET-MAD 71 of 112 starts of Si3H8* on the clean face broke up, so it may split as it lands. Its state is only the lowest that stayed whole.", "H* moves an atom of the slab or the layer by 0.86 Å, so it doesn't simply lie on the face as that was cut.", "SiH3SiH2SiH2* moves an atom of the slab or the layer by 0.84 Å, so it doesn't simply lie on the face as that was cut.", "The top moves an atom of the slab or the layer by 0.86 Å, so it doesn't simply lie on the face as that was cut."]}, "run_times": ["a search for a fragment's layers with the learned potential PET-MAD (97 atoms): 3,870 s on 16 vCPUs (AMD EPYC).", "anneals by molecular dynamics, and relaxations with a learned potential, and not DFT (86 atoms): 100 s on one shared H100.", "relaxations with a learned potential, and not DFT (86 atoms): 1 s on one shared H100.", "rev-vdW-DF2 relaxation of a slab in our DFT code, 5 runs (86 atoms): 56 to 94 s each on 16 vCPUs (AMD EPYC).", "rev-vdW-DF2 single point on a slab in our DFT code, with a search for lower electronic states, 4 runs (86 to 97 atoms): 29 to 1,192 s each on 16 vCPUs (AMD EPYC, Intel Xeon).", "a search for a fragment's poses with the learned potential PET-MAD (97 atoms): 1,136 s on 16 vCPUs (AMD EPYC).", "a search for a step's saddles with the learned potential PET-MAD (97 atoms): 1,420 s on 16 vCPUs (AMD EPYC).", "rev-vdW-DF2 search for a saddle and its ends in our DFT code, with the learned potential PET-MAD choosing the steps (97 atoms): 1,992 s on 16 vCPUs (Intel Xeon).", "r²SCAN+rVV10 single point on a slab in our DFT code, with a search for lower electronic states, 2 runs (86 to 97 atoms): 142 to 289 s each on 16 vCPUs (AMD EPYC).", "optB88-vdW single point on a slab in our DFT code, with a search for lower electronic states, 2 runs (86 to 97 atoms): 63 to 109 s each on 16 vCPUs (Intel Xeon).", "RPBE single point on a slab in our DFT code, with a search for lower electronic states, 2 runs (86 to 97 atoms): 68 to 122 s each on 16 vCPUs (Intel Xeon).", "rev-vdW-DF2 force constants of an adsorbate by finite differences in our DFT code, 2 runs (97 atoms): 532 to 562 s each on 16 vCPUs (AMD EPYC, Intel Xeon)."]}